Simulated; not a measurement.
{"material": "amorphous SiO₂/largely crystalline HfO₂ with an oxide layer of 50% Ge and 50% Y", "family": "dipole layers between amorphous silica and largely crystalline hafnia", "design": {"dopant": "Y", "codopant": "Ge", "share": 50}, "added_cations_1e14_per_cm2": {"Ge": 3.63, "Y": 3.63}, "method": "Learned potentials made this structure. NEP89 quenched the two films, and PET-MAD relaxed them, and then, with every mass set to 25 u, melted the middle of the stack at 5000 K, held it at 3200 K for 4.5 ps, cooled it to 1400 K in 9 ps and then to 100 K, and relaxed it. r²SCAN at 500 eV (PAW, Γ point, dipole correction) then relaxed it for up to 12 steps, towards 0.12 eV/Å. Atoms tagged 0 stayed where the potentials put them, and those tagged 2 moved as one body. The undoped stacks' and crystalline oxides' values were calculated beforehand in the DFT code, with the same PAW files. A threshold shift is the vacuum step of a blank, which is the same stack with a layer of HfO₂, less this stack's.", "check_against_measurements": "This method missed its check: for six elements, differences between mean shifts were 0.32 V off, where 0.25 was allowed and predicting no change gives 0.44. That supports a large change's direction, and not its size. The other quantities are unchecked. No measured shift was compared for Ge. Measured with Y alone, in other stacks: −0.14 V for 0.1 nm of its oxide, and −0.22 V for 0.7 nm (Zheng et al., IEEE Transactions on Electron Devices, 2022).", "limits": "There is no silicon channel, gate metal or fixed charge, and the layer was put at the interface by hand. The potentials have no explicit long-range electrostatics. PET-MAD's energies favour large dipoles more than r²SCAN's do, so it probably exaggerates differences between layers. The slab's free faces can set its gap. The melt's height is fixed by an assumed volume for each oxide, which the added thickness mostly repeats.", "note": "This is one small glass. Its step scatters from glass to glass by 0.6 to 1.2 V, depending on the layer, so only the mean of many is a prediction. A state's shares are as the DFT code divides it among the atoms, and another division would give other shares.", "zero_of_the_shifts": "The blank only adds HfO₂ to HfO₂, which should shift nothing, yet its vacuum step lies 0.26 ± 0.05 V from that of the stack with no layer, for an unknown cause. So the zero of these shifts is unsure by about that much, and those from the blank were mostly more negative than the measured ones. This layer's mean shift is negative from the blank and positive from the stack with no layer, so the calculation doesn't show which way it moves a threshold.", "threshold_shift_of_all_cells_V": {"mean": -0.162, "standard_error": 0.073, "cells": 127, "mean_from_the_stack_with_no_layer": 0.098}, "r2SCAN": {"vacuum_step_hafnia_less_silica_eV": -0.468, "slab_gap_eV": 4.129, "highest_filled_state_shares": {"O": 0.94, "Si": 0.0, "Hf": 0.06, "Y": 0.01, "Ge": 0.0}, "lowest_empty_state_shares": {"O": 0.62, "Si": 0.06, "Hf": 0.11, "Y": 0.04, "Ge": 0.18}, "threshold_shift_V": -1.438, "largest_force_left_eV_per_angstrom": 0.076, "dopants": {"Ge": {"effective_coordination_number": 3.93, "oxygen_bond_angstrom": 1.756, "share_of_its_oxygens_on_Si": 0.4, "share_of_its_oxygens_on_Hf": 0.47}, "Y": {"effective_coordination_number": 4.79, "oxygen_bond_angstrom": 2.227, "share_of_its_oxygens_on_Si": 0.47, "share_of_its_oxygens_on_Hf": 0.47}}, "Si_O_Si_bridges": 40, "oxygens_on_one_Si": 16, "O_O_bonds": 0}, "structure_from_the_learned_potentials": {"cell_angstrom": [10.5, 10.5, 29.0], "elements": "O O O O O Si O Si O O O O Si O Si O Si O Si O O O O Si O Si Si Si O Si O O O Si O Si Si O Si Si O O Si O O Si O Si O O O O O O O Si Si O O O O Si O O O O O O Si O O Si O Hf O O O O Hf Hf O O Hf O O Hf O O Hf O Hf O O O O O Hf O Hf O O O O O O O Hf O O O Hf Hf Hf O O Hf O Hf Hf O O O Hf Hf Hf O O O O O O Hf Hf Hf O O Hf O O O O O O Hf O Y Y O O O O O Ge O Y O O Y Ge O Ge O O O Ge O", "tags": "0001011101010110011000000001011011100000001011011100110001011111101111011222212112112211212122221211222212212112211212122211112221121112111112121111111111111111111111", "positions_angstrom": [[1.98, 3.914, 7.799], [7.871, 2.614, 7.917], [5.545, 5.747, 6.421], [5.143, 8.063, 10.301], [4.013, 0.08, 5.841], [3.55, 2.059, 14.135], [3.412, 5.08, 10.326], [1.942, 4.981, 10.993], [9.98, 6.447, 5.04], [1.561, 3.446, 11.33], [4.756, 4.007, 8.189], [6.812, 1.519, 11.217], [0.583, 4.335, 8.529], [7.005, 9.793, 9.607], [4.139, 8.845, 11.354], [0.914, 9.46, 8.779], [7.845, 2.907, 6.302], [3.695, 2.5, 10.093], [2.128, 10.402, 9.379], [8.814, 4.104, 5.781], [8.344, 1.584, 5.467], [6.611, 7.559, 8.098], [1.002, 4.284, 5.386], [5.262, 9.753, 6.457], [1.362, 9.98, 6.265], [8.335, 0.04, 5.989], [10.143, 5.045, 5.88], [2.503, 2.149, 11.134], [5.351, 8.254, 5.834], [1.935, 6.703, 17.049], [9.817, 3.097, 17.821], [2.798, 0.661, 8.093], [8.394, 9.927, 11.819], [7.728, 0.281, 10.632], [3.147, 1.931, 12.586], [9.176, 7.733, 5.678], [5.084, 4.227, 6.619], [10.095, 8.07, 6.975], [2.203, 3.553, 6.211], [0.196, 9.522, 7.33], [6.27, 3.27, 6.051], [4.989, 9.603, 8.044], [6.971, 3.131, 11.363], [9.394, 0.018, 7.244], [8.908, 1.054, 9.835], [4.429, 3.901, 9.762], [2.123, 1.965, 5.906], [8.418, 8.359, 12.258], [8.024, 7.237, 11.18], [4.312, 1.031, 17.363], [6.756, 10.362, 6.328], [8.835, 9.25, 5.06], [3.255, 7.986, 12.36], [5.041, 9.849, 12.273], [10.26, 2.956, 8.702], [2.582, 0.539, 6.494], [6.294, 7.138, 6.551], [3.151, 9.57, 10.267], [7.734, 7.048, 5.87], [9.9, 7.831, 12.703], [8.335, 3.547, 10.459], [7.962, 4.362, 14.078], [8.21, 3.281, 15.316], [1.372, 5.904, 12.142], [1.589, 1.013, 10.455], [10.331, 5.324, 7.482], [5.777, 3.947, 10.652], [0.751, 5.267, 9.84], [8.817, 2.524, 9.219], [2.29, 2.702, 17.794], [3.7, 4.014, 5.803], [5.933, 8.712, 9.053], [1.667, 10.125, 17.048], [1.83, 7.323, 22.433], [5.327, 0.64, 23.96], [0.079, 0.953, 22.134], [5.326, 3.447, 23.898], [6.318, 7.813, 17.97], [8.83, 2.072, 22.428], [5.597, 9.881, 14.194], [9.302, 9.219, 18.249], [1.827, 0.64, 23.956], [3.525, 3.696, 19.594], [3.939, 5.614, 19.781], [5.331, 8.7, 23.907], [5.331, 7.324, 22.437], [3.269, 7.253, 17.865], [1.969, 9.756, 19.918], [3.58, 9.988, 23.532], [1.58, 7.334, 20.377], [0.081, 9.99, 23.53], [7.22, 2.381, 18.112], [3.579, 0.954, 22.14], [8.83, 5.887, 23.958], [5.325, 5.886, 23.96], [7.084, 8.732, 21.955], [2.588, 0.655, 18.547], [0.079, 6.206, 22.138], [7.204, 3.561, 19.78], [5.388, 7.727, 20.302], [1.828, 5.886, 23.954], [3.579, 6.207, 22.138], [1.826, 3.447, 23.893], [7.079, 6.208, 22.145], [5.291, 2.778, 20.225], [3.573, 3.476, 21.943], [0.077, 4.736, 23.523], [5.812, 8.128, 15.454], [0.079, 8.727, 21.952], [8.777, 7.525, 15.71], [0.164, 2.956, 19.632], [3.576, 4.737, 23.524], [5.328, 2.072, 22.431], [8.756, 2.187, 20.257], [9.265, 4.6, 19.864], [7.081, 9.99, 23.536], [1.441, 4.578, 19.634], [1.828, 2.072, 22.424], [5.455, 9.56, 17.218], [1.833, 8.698, 23.902], [8.828, 3.448, 23.897], [0.074, 3.478, 21.94], [0.071, 6.057, 19.712], [8.565, 0.831, 18.547], [10.431, 9.43, 19.966], [6.792, 10.226, 18.62], [7.078, 3.481, 21.945], [7.08, 0.957, 22.147], [8.831, 8.699, 23.91], [0.97, 9.628, 14.411], [9.314, 0.854, 16.484], [7.078, 4.737, 23.529], [5.228, 6.022, 18.375], [3.383, 8.17, 19.84], [9.048, 7.498, 20.259], [8.834, 0.641, 23.958], [7.298, 8.573, 19.718], [0.151, 0.851, 19.084], [3.504, 3.465, 15.021], [6.482, 0.172, 15.88], [2.205, 5.178, 16.643], [3.588, 8.73, 21.95], [6.987, 5.568, 14.656], [8.831, 7.326, 22.438], [4.766, 4.126, 17.792], [10.196, 8.938, 16.326], [5.692, 2.363, 16.514], [0.58, 3.213, 15.406], [5.031, 1.465, 14.31], [8.615, 10.147, 20.381], [2.391, 1.342, 15.003], [1.593, 7.533, 15.704], [2.128, 3.501, 16.224], [7.109, 3.568, 12.903], [1.493, 7.672, 13.479], [4.072, 9.654, 18.75], [3.91, 9.535, 15.283], [9.604, 5.842, 11.55], [2.284, 10.166, 15.402], [2.13, 2.12, 20.206], [9.634, 2.56, 16.18], [9.27, 4.917, 13.383], [6.833, 5.388, 19.217], [7.316, 8.423, 13.518], [7.277, 7.293, 14.971], [0.552, 6.909, 17.926]]}, "structure_after_r2SCAN": {"cell_angstrom": [10.5, 10.5, 29.0], "elements": "O O O O O Si O Si O O O O Si O Si O Si O Si O O O O Si O Si Si Si O Si O O O Si O Si Si O Si Si O O Si O O Si O Si O O O O O O O Si Si O O O O Si O O O O O O Si O O Si O Hf O O O O Hf Hf O O Hf O O Hf O O Hf O Hf O O O O O Hf O Hf O O O O O O O Hf O O O Hf Hf Hf O O Hf O Hf Hf O O O Hf Hf Hf O O O O O O Hf Hf Hf O O Hf O O O O O O Hf O Y Y O O O O O Ge O Y O O Y Ge O Ge O O O Ge O", "tags": "0001011101010110011000000001011011100000001011011100110001011111101111011222212112112211212122221211222212212112211212122211112221121112111112121111111111111111111111", "positions_angstrom": [[1.98, 3.914, 7.799], [7.871, 2.614, 7.917], [5.545, 5.747, 6.421], [5.126, 7.982, 10.235], [4.013, 0.08, 5.841], [3.6, 1.858, 14.078], [3.421, 5.022, 10.339], [1.955, 4.906, 11.006], [9.98, 6.447, 5.04], [1.6, 3.37, 11.339], [4.756, 4.007, 8.189], [6.809, 1.424, 11.17], [0.583, 4.335, 8.529], [7.026, 9.734, 9.59], [4.134, 8.748, 11.3], [0.914, 9.46, 8.779], [7.845, 2.907, 6.302], [3.693, 2.445, 10.04], [2.14, 10.376, 9.372], [8.814, 4.104, 5.781], [8.344, 1.584, 5.467], [6.611, 7.559, 8.098], [1.002, 4.284, 5.386], [5.262, 9.753, 6.457], [1.362, 9.98, 6.265], [8.335, 0.04, 5.989], [10.143, 5.045, 5.88], [2.532, 2.077, 11.111], [5.351, 8.254, 5.834], [1.944, 6.395, 16.966], [9.85, 2.742, 17.756], [2.798, 0.661, 8.093], [8.4, 9.822, 11.803], [7.755, 0.205, 10.622], [3.222, 1.79, 12.52], [9.176, 7.733, 5.678], [5.084, 4.227, 6.619], [10.095, 8.07, 6.975], [2.203, 3.553, 6.211], [0.196, 9.522, 7.33], [6.27, 3.27, 6.051], [4.989, 9.603, 8.044], [6.96, 3.028, 11.352], [9.394, 0.018, 7.244], [8.924, 1.0, 9.815], [4.432, 3.852, 9.758], [2.123, 1.965, 5.906], [8.436, 8.241, 12.227], [8.057, 7.132, 11.131], [4.32, 0.664, 17.292], [6.756, 10.362, 6.328], [8.835, 9.25, 5.06], [3.258, 7.829, 12.25], [5.054, 9.716, 12.218], [10.26, 2.956, 8.702], [2.582, 0.539, 6.494], [6.294, 7.138, 6.551], [3.165, 9.53, 10.236], [7.734, 7.048, 5.87], [9.912, 7.713, 12.682], [8.326, 3.474, 10.467], [7.958, 4.146, 14.085], [8.228, 3.018, 15.266], [1.348, 5.771, 12.172], [1.583, 0.963, 10.448], [10.331, 5.324, 7.482], [5.775, 3.863, 10.653], [0.772, 5.224, 9.853], [8.824, 2.482, 9.218], [2.332, 2.348, 17.702], [3.7, 4.014, 5.803], [5.927, 8.693, 9.042], [1.696, 9.834, 16.98], [1.85, 6.885, 22.334], [5.347, 0.202, 23.862], [0.099, 0.515, 22.036], [5.346, 3.009, 23.8], [6.346, 7.446, 17.871], [8.85, 1.635, 22.329], [5.604, 9.643, 14.149], [9.313, 8.864, 18.157], [1.847, 0.202, 23.857], [3.548, 3.327, 19.495], [3.928, 5.241, 19.66], [5.351, 8.262, 23.808], [5.35, 6.886, 22.338], [3.294, 6.94, 17.753], [1.977, 9.342, 19.812], [3.6, 9.551, 23.433], [1.612, 6.916, 20.285], [0.101, 9.553, 23.432], [7.253, 2.015, 18.03], [3.599, 0.516, 22.042], [8.85, 5.45, 23.859], [5.345, 5.448, 23.862], [7.103, 8.294, 21.857], [2.628, 0.292, 18.505], [0.099, 5.768, 22.04], [7.231, 3.184, 19.699], [5.408, 7.295, 20.187], [1.848, 5.449, 23.855], [3.599, 5.769, 22.039], [1.846, 3.009, 23.794], [7.099, 5.77, 22.046], [5.307, 2.388, 20.115], [3.593, 3.039, 21.844], [0.097, 4.298, 23.424], [5.774, 7.857, 15.37], [0.099, 8.289, 21.854], [8.757, 7.27, 15.648], [0.177, 2.56, 19.567], [3.595, 4.299, 23.426], [5.348, 1.635, 22.333], [8.76, 1.786, 20.167], [9.279, 4.209, 19.798], [7.101, 9.552, 23.438], [1.453, 4.18, 19.562], [1.848, 1.634, 22.326], [5.467, 9.208, 17.174], [1.852, 8.26, 23.803], [8.848, 3.011, 23.798], [0.094, 3.04, 21.841], [0.096, 5.657, 19.617], [8.58, 0.45, 18.47], [10.442, 9.038, 19.884], [6.814, 9.841, 18.56], [7.097, 3.043, 21.847], [7.099, 0.52, 22.048], [8.851, 8.261, 23.811], [0.952, 9.433, 14.381], [9.32, 0.532, 16.386], [7.097, 4.3, 23.431], [5.27, 5.662, 18.305], [3.401, 7.782, 19.75], [9.072, 7.1, 20.152], [8.854, 0.203, 23.859], [7.325, 8.175, 19.636], [0.158, 0.471, 19.022], [3.503, 3.246, 14.959], [6.482, -0.136, 15.836], [2.19, 4.854, 16.618], [3.608, 8.293, 21.852], [6.958, 5.323, 14.674], [8.85, 6.888, 22.339], [4.803, 3.772, 17.704], [10.211, 8.653, 16.244], [5.705, 2.032, 16.483], [0.577, 2.908, 15.333], [5.066, 1.24, 14.274], [8.631, 9.744, 20.31], [2.425, 1.115, 14.901], [1.596, 7.231, 15.624], [2.125, 3.19, 16.159], [7.083, 3.394, 12.902], [1.538, 7.537, 13.442], [4.123, 9.305, 18.731], [3.883, 9.27, 15.146], [9.587, 5.714, 11.566], [2.294, 9.959, 15.344], [2.158, 1.72, 20.113], [9.642, 2.246, 16.113], [9.231, 4.766, 13.378], [6.858, 5.019, 19.153], [7.322, 8.226, 13.473], [7.258, 7.053, 14.917], [0.573, 6.59, 17.857]]}, "run_times": ["melt and quench of 2 cells with the learned potential PET-MAD, 64 runs (166 atoms): 2,985 to 5,822 s each on 4 vCPUs (AMD EPYC, Intel Xeon).", "r²SCAN relaxation, 128 runs (166 atoms): 103 to 894 s each on 16 vCPUs (AMD EPYC, Intel Xeon).", "HSE06 single point, 4 runs (166 atoms): 470 to 863 s each on 16 vCPUs (AMD EPYC, Intel Xeon)."]}